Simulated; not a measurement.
{"formula": "YPt4Cu", "space_group": "F-43m", "property": "optical response and colour of a metal", "method": {"name": "r²SCAN", "program": "dft", "known_error": "In our tests on 21 metals, its reflectance near 633 nm missed the measured one by 4 percentage points in the median, but by 19 to 28 in copper, TiN and AuAl₂, and in an earlier test by 38 in VN."}, "notes": ["The spectrum is that of independent particles, without local fields or spin–orbit coupling. The free electrons' damping isn't calculated, but taken as 0.1 eV. The transitions between bands are smeared by 0.1 eV, and their lifetimes, which would smooth peaks and dips, are left out.", "A reflectance is a flat surface's at normal incidence, and the colour is that of its mirror reflection in daylight. They and ε are means over polarisations. The film is free-standing and has that mean ε, and the sunlight is AM1.5G. The sphere is far smaller than the wavelength, and a value for a range is a mean over photon energy. The dip is the lowest clear local minimum from 390 to 750 nm, and its place is only rough.", "The lowest plasmon is taken as the first energy at which ε₁ rises through zero with an ε₂ under 2, or under 5 if that zero is sharp."], "structure": {"cell": {"a": 7.463}, "sites": [["Y", "4a", 0, 0, 0], ["Pt", "16e", 0.6243, 0.6243, 0.6243], ["Cu", "4c", 0.25, 0.25, 0.25]], "relaxed_in": "r²SCAN", "starting_structure": "a calculated one from the Alexandria database"}, "values": {"unscreened_plasma_energy_of_free_electrons_eV": 5.11, "lowest_plasmon_eV": null, "interband_onset_eV": null, "reflectance_percent": {"450 nm": 64, "550 nm": 59, "633 nm": 55, "650 nm": 54}, "permittivity_at_633_nm": {"ε1": 1.4, "ε2": 23}, "dip_in_reflectance": {"wavelength_nm": 670, "reflectance_percent": 53}, "interband_ε2": {"0.5 eV": 40, "0.75 eV": 41, "1 eV": 44, "1.25 eV": 40, "1.5 eV": 25, "2 eV": 24, "3 eV": 12, "5 eV": 9.4}, "colour_CIELAB": {"L*": 81, "a*": 0, "b*": -4, "C*": 4}, "sunlight_absorbed_by_an_opaque_piece_percent": 36, "daylight_through_a_10_nm_film_percent": 18, "absorption_of_a_small_sphere_in_water_um2_per_um3": {"400 to 700 nm": 13, "700 to 1350 nm": 4.8}, "mean_interband_ε2_from_800_to_2500_nm": 38}, "ground_state": {"method": "r²SCAN", "program": "dft", "energy_above_hull_meV_per_atom": 78, "magnetic_order": "none"}, "notes_on_the_results": {"notes": ["The mean ε₁ first rises through zero at 1.83 eV, but with an ε₂ of 20 that is too damped to count as a plasmon. The mean ε has no plasmon up to 24 eV.", "Up to 8 eV, the mean ε₂ of the transitions between bands has local peaks of 24 at 2.1 eV, 9.7 at 4.9 eV and 4.8 at 7.6 eV. It is already over 1 at 0.3 eV, the lowest energy that is looked at, so no onset is given.", "Between 0.5 and 5 eV, a small sphere of it in water absorbs with its most prominent peak at 4.04 eV, where its cross-section for each volume is 59 μm² per μm³ and ε is −1.8 + 6.9i. The sphere's plasmon needs ε₁ near −3.5 and a small ε₂."]}, "run_times": {"this_property": ["r²SCAN single point with independent-particle optics (6 atoms, 8×8×8 k-mesh, 109 bands, k·p interpolation between the k-points): 58 s on 4 vCPUs (Intel Xeon)."]}}